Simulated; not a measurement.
{"material": "amorphous SiO₂/largely crystalline HfO₂ with an oxide layer of 50% Ba and 50% Ta", "family": "dipole layers between amorphous silica and largely crystalline hafnia", "design": {"dopant": "Ta", "codopant": "Ba", "share": 50}, "added_cations_1e14_per_cm2": {"Ba": 3.63, "Ta": 3.63}, "method": "Learned potentials made this structure. NEP89 quenched the two films, and PET-MAD relaxed them, and then, with every mass set to 25 u, melted the middle of the stack at 5000 K, held it at 3200 K for 4.5 ps, cooled it to 1400 K in 9 ps and then to 100 K, and relaxed it. r²SCAN at 500 eV (PAW, Γ point, dipole correction) then relaxed it for up to 12 steps, towards 0.12 eV/Å. Atoms tagged 0 stayed where the potentials put them, and those tagged 2 moved as one body. The undoped stacks' and crystalline oxides' values were calculated beforehand in the DFT code, with the same PAW files. A threshold shift is the vacuum step of a blank, which is the same stack with a layer of HfO₂, less this stack's.", "check_against_measurements": "This method missed its check: for six elements, differences between mean shifts were 0.32 V off, where 0.25 was allowed and predicting no change gives 0.44. That supports a large change's direction, and not its size. The other quantities are unchecked. No measured shift was compared for Ba.", "limits": "There is no silicon channel, gate metal or fixed charge, and the layer was put at the interface by hand. The potentials have no explicit long-range electrostatics. PET-MAD's energies favour large dipoles more than r²SCAN's do, so it probably exaggerates differences between layers. The slab's free faces can set its gap. The melt's height is fixed by an assumed volume for each oxide, which the added thickness mostly repeats.", "note": "This is one small glass. Its step scatters from glass to glass by 0.6 to 1.2 V, depending on the layer, so only the mean of many is a prediction. A state's shares are as the DFT code divides it among the atoms, and another division would give other shares.", "zero_of_the_shifts": "The blank only adds HfO₂ to HfO₂, which should shift nothing, yet its vacuum step lies 0.26 ± 0.05 V from that of the stack with no layer, for an unknown cause. So the zero of these shifts is unsure by about that much, and those from the blank were mostly more negative than the measured ones.", "threshold_shift_of_all_cells_V": {"mean": -0.731, "standard_error": 0.082, "cells": 128, "mean_from_the_stack_with_no_layer": -0.466}, "r2SCAN": {"vacuum_step_hafnia_less_silica_eV": -0.437, "slab_gap_eV": 3.747, "highest_filled_state_shares": {"O": 0.92, "Si": 0.0, "Hf": 0.06, "Ta": 0.0, "Ba": 0.02}, "lowest_empty_state_shares": {"O": 0.38, "Si": 0.04, "Hf": 0.04, "Ta": 0.53, "Ba": 0.01}, "threshold_shift_V": -1.354, "largest_force_left_eV_per_angstrom": 0.648, "dopants": {"Ba": {"effective_coordination_number": 5.3, "oxygen_bond_angstrom": 2.671, "share_of_its_oxygens_on_Si": 0.36, "share_of_its_oxygens_on_Hf": 0.5}, "Ta": {"effective_coordination_number": 4.73, "oxygen_bond_angstrom": 1.924, "share_of_its_oxygens_on_Si": 0.16, "share_of_its_oxygens_on_Hf": 0.58}}, "Si_O_Si_bridges": 46, "oxygens_on_one_Si": 5, "O_O_bonds": 0}, "structure_from_the_learned_potentials": {"cell_angstrom": [10.5, 10.5, 30.0], "elements": "O O Si O Si O Si O O O O Si O Si O O Si O O O O O O Si O O O O Si O O O Si Si Si O O Si O O Si O Si O O Si Si O O Si O Si Si O Si Si O O O O O O O O O O O Si O O Si Si Hf O O Hf O Hf Hf O O O O O O Hf O Hf O O O O O Hf Hf O Hf Hf O O Hf Hf O O Hf Hf Hf O O Hf O Hf O O O O O O Hf Hf O O O Hf O Hf O O O O O O O O O O O O Hf O O O Hf Hf O O O O O O O Ta Ba Ta Ta Ba O O O O O Ta Ba Ba O O", "tags": "1110001100010010101011111100111101111010010011000101000010111001101101012222221122122222112122221221112112112121112222121212112111211111211211211111111111111111111111", "positions_angstrom": [[7.064, 2.246, 10.55], [3.444, 5.742, 10.105], [0.392, 5.848, 10.961], [10.055, 2.446, 9.211], [4.059, 4.326, 6.261], [10.076, 6.903, 8.053], [3.194, 6.222, 11.62], [8.109, 1.649, 12.803], [9.13, 8.247, 6.174], [6.52, 6.773, 8.016], [8.006, 0.011, 6.106], [4.316, 9.0, 10.956], [5.602, 4.932, 6.195], [1.937, 6.441, 5.953], [0.903, 7.248, 10.053], [5.473, 0.71, 6.844], [7.876, 5.48, 12.031], [7.048, 4.171, 8.248], [5.593, 2.059, 12.935], [9.766, 10.467, 7.959], [9.019, 0.486, 10.484], [5.489, 8.264, 10.108], [3.255, 9.754, 9.96], [2.993, 0.891, 9.682], [5.052, 3.762, 9.785], [9.295, 8.622, 12.413], [3.003, 5.303, 5.415], [2.064, 6.485, 7.579], [7.741, 0.941, 11.387], [9.486, 5.781, 11.812], [2.454, 3.29, 9.753], [4.141, 5.365, 12.659], [3.913, 1.186, 6.688], [7.943, 8.385, 11.68], [6.657, 3.686, 9.776], [4.554, 10.106, 12.207], [1.634, 5.968, 12.044], [9.46, 9.825, 6.469], [7.266, 4.902, 10.657], [7.665, 1.368, 8.301], [1.809, 9.397, 6.211], [8.042, 7.923, 10.085], [6.841, 5.403, 7.193], [6.835, 9.361, 8.22], [7.124, 9.914, 11.712], [0.874, 2.914, 10.186], [6.793, 7.977, 9.075], [0.389, 10.054, 5.686], [3.007, 0.001, 5.978], [4.386, 1.27, 12.166], [3.948, 2.685, 5.969], [3.61, 4.317, 9.33], [1.074, 7.456, 8.414], [0.328, 6.162, 5.648], [9.141, 1.09, 8.976], [9.542, 6.713, 6.526], [4.228, 1.495, 10.581], [3.537, 4.511, 7.742], [4.83, 3.811, 15.372], [3.572, 6.564, 15.162], [0.421, 4.57, 10.025], [3.166, 1.264, 8.133], [1.465, 8.93, 7.774], [0.776, 2.898, 11.89], [3.493, 7.82, 11.737], [2.218, 7.992, 5.449], [0.854, 1.697, 14.286], [7.059, 2.699, 13.53], [8.254, 5.712, 6.413], [1.489, 1.167, 10.208], [6.946, 0.243, 7.35], [1.657, 2.619, 13.206], [9.78, 8.933, 24.147], [2.777, 2.436, 22.578], [8.026, 4.84, 24.574], [8.029, 1.026, 23.059], [9.775, 2.438, 22.576], [4.528, 1.026, 23.062], [4.714, 5.201, 19.241], [7.993, 1.378, 20.919], [2.777, 7.684, 22.562], [1.028, 10.078, 24.579], [1.029, 8.99, 20.601], [8.032, 10.082, 24.58], [9.779, 5.156, 22.759], [6.279, 8.935, 24.151], [6.277, 10.41, 22.77], [1.03, 6.271, 23.042], [7.98, 9.899, 16.985], [7.131, 2.413, 15.111], [4.525, 10.081, 24.585], [2.57, 8.962, 18.504], [9.784, 7.684, 22.559], [2.779, 3.689, 24.16], [6.278, 3.692, 24.155], [8.026, 2.396, 24.531], [2.726, 2.38, 20.433], [9.777, 3.69, 24.158], [9.78, 10.41, 22.763], [6.332, 6.776, 18.965], [5.99, 2.845, 16.935], [7.921, 5.363, 19.111], [4.53, 2.394, 24.535], [3.287, 10.332, 14.999], [6.226, 8.115, 20.432], [1.029, 1.025, 23.058], [1.028, 10.321, 19.037], [0.985, 6.479, 20.931], [1.028, 7.635, 24.518], [9.781, 7.786, 20.376], [1.029, 4.834, 24.575], [1.066, 5.05, 19.24], [2.655, 6.514, 18.918], [4.51, 6.515, 20.901], [6.278, 5.157, 22.754], [8.031, 7.642, 24.513], [6.274, 2.437, 22.575], [2.78, 5.154, 22.761], [4.333, 10.198, 18.392], [8.029, 6.275, 23.04], [7.459, 4.272, 13.129], [4.53, 4.838, 24.576], [8.091, 9.06, 20.372], [2.778, 8.932, 24.15], [1.048, 1.095, 20.869], [9.828, 2.34, 20.506], [1.024, 2.391, 24.532], [3.055, 4.234, 19.82], [9.841, 9.095, 18.686], [5.091, 0.986, 16.998], [6.28, 7.687, 22.561], [4.331, 5.682, 17.372], [0.939, 3.551, 20.598], [6.236, 9.902, 19.122], [7.27, 1.735, 18.428], [6.483, 4.359, 20.228], [4.532, 7.641, 24.513], [2.766, 1.032, 18.911], [6.304, 2.387, 20.239], [2.778, 10.409, 22.766], [9.762, 6.383, 18.837], [4.58, 1.53, 20.89], [4.529, 6.273, 23.041], [2.72, 7.857, 20.449], [7.326, 4.386, 17.409], [7.242, 6.985, 12.36], [0.886, 0.146, 16.94], [4.544, 8.696, 17.005], [1.535, 7.337, 16.524], [4.366, 9.041, 20.335], [8.106, 6.539, 20.923], [3.694, 4.903, 14.456], [5.788, 9.968, 15.088], [8.12, 10.377, 18.732], [3.232, 7.266, 17.129], [0.886, 9.509, 11.772], [9.812, 1.096, 18.889], [5.032, 3.157, 18.663], [9.158, 3.833, 19.459], [2.998, 1.751, 12.849], [0.902, 4.199, 17.563], [1.524, 0.1, 15.205], [9.732, 7.961, 16.316], [9.608, 2.8, 16.754], [0.658, 9.242, 14.397], [2.097, 3.939, 14.07]]}, "structure_after_r2SCAN": {"cell_angstrom": [10.5, 10.5, 30.0], "elements": "O O Si O Si O Si O O O O Si O Si O O Si O O O O O O Si O O O O Si O O O Si Si Si O O Si O O Si O Si O O Si Si O O Si O Si Si O Si Si O O O O O O O O O O O Si O O Si Si Hf O O Hf O Hf Hf O O O O O O Hf O Hf O O O O O Hf Hf O Hf Hf O O Hf Hf O O Hf Hf Hf O O Hf O Hf O O O O O O Hf Hf O O O Hf O Hf O O O O O O O O O O O O Hf O O O Hf Hf O O O O O O O Ta Ba Ta Ta Ba O O O O O Ta Ba Ba O O", "tags": "1110001100010010101011111100111101111010010011000101000010111001101101012222221122122222112122221221112112112121112222121212112111211111211211211111111111111111111111", "positions_angstrom": [[7.048, 2.258, 10.5], [3.418, 5.752, 10.134], [0.385, 5.856, 10.945], [10.055, 2.446, 9.211], [4.059, 4.326, 6.261], [10.076, 6.903, 8.053], [3.185, 6.24, 11.67], [8.188, 1.69, 12.69], [9.13, 8.247, 6.174], [6.52, 6.773, 8.016], [8.006, 0.011, 6.106], [4.277, 9.01, 10.929], [5.602, 4.932, 6.195], [1.937, 6.441, 5.953], [0.885, 7.253, 10.035], [5.473, 0.71, 6.844], [7.863, 5.501, 11.992], [7.048, 4.171, 8.248], [5.673, 2.01, 12.834], [9.766, 10.467, 7.959], [8.986, 0.45, 10.453], [5.472, 8.274, 10.092], [3.236, 9.781, 9.925], [2.982, 0.914, 9.682], [5.042, 3.793, 9.787], [9.121, 8.662, 12.572], [3.003, 5.303, 5.415], [2.064, 6.485, 7.579], [7.707, 0.95, 11.338], [9.471, 5.836, 11.788], [2.44, 3.315, 9.705], [4.096, 5.434, 12.719], [3.913, 1.186, 6.688], [7.855, 8.406, 11.706], [6.642, 3.703, 9.768], [4.51, 10.13, 12.169], [1.599, 5.991, 12.033], [9.46, 9.825, 6.469], [7.274, 4.927, 10.614], [7.665, 1.368, 8.301], [1.809, 9.397, 6.211], [8.032, 7.958, 10.108], [6.841, 5.403, 7.193], [6.835, 9.361, 8.22], [7.057, 9.947, 11.657], [0.88, 2.953, 10.185], [6.793, 7.977, 9.075], [0.389, 10.054, 5.686], [3.007, 0.001, 5.978], [4.39, 1.295, 12.134], [3.948, 2.685, 5.969], [3.601, 4.351, 9.339], [1.074, 7.456, 8.414], [0.328, 6.162, 5.648], [9.141, 1.09, 8.976], [9.542, 6.713, 6.526], [4.219, 1.529, 10.554], [3.537, 4.511, 7.742], [5.067, 3.887, 14.957], [3.736, 7.055, 14.806], [0.391, 4.596, 9.983], [3.166, 1.264, 8.133], [1.465, 8.93, 7.774], [0.876, 3.04, 11.881], [3.436, 7.85, 11.685], [2.218, 7.992, 5.449], [0.885, 1.91, 14.24], [7.107, 2.698, 13.425], [8.254, 5.712, 6.413], [1.481, 1.209, 10.214], [6.946, 0.243, 7.35], [1.766, 2.804, 13.206], [9.635, 9.057, 23.698], [2.631, 2.56, 22.129], [7.88, 4.964, 24.124], [7.883, 1.15, 22.609], [9.629, 2.562, 22.126], [4.382, 1.15, 22.612], [4.559, 5.292, 18.714], [7.862, 1.495, 20.492], [2.631, 7.808, 22.113], [0.883, 10.202, 24.13], [0.894, 9.089, 20.206], [7.886, 10.206, 24.13], [9.633, 5.28, 22.31], [6.133, 9.059, 23.702], [6.131, 10.534, 22.32], [0.884, 6.395, 22.592], [7.789, 9.952, 16.652], [7.256, 2.342, 14.974], [4.379, 10.205, 24.135], [2.439, 9.127, 18.141], [9.638, 7.808, 22.11], [2.633, 3.813, 23.711], [6.132, 3.816, 23.706], [7.88, 2.52, 24.082], [2.588, 2.524, 19.987], [9.631, 3.814, 23.708], [9.634, 10.534, 22.314], [6.119, 6.844, 18.478], [5.975, 2.847, 16.601], [7.791, 5.478, 18.669], [4.384, 2.518, 24.086], [3.248, 10.32, 15.005], [6.063, 8.194, 19.992], [0.883, 1.149, 22.608], [0.883, 10.439, 18.676], [0.864, 6.591, 20.456], [0.882, 7.759, 24.068], [9.642, 7.903, 19.941], [0.883, 4.958, 24.126], [0.9, 5.17, 18.812], [2.609, 6.633, 18.405], [4.372, 6.602, 20.428], [6.133, 5.281, 22.304], [7.885, 7.766, 24.064], [6.128, 2.561, 22.126], [2.634, 5.278, 22.312], [4.203, 10.361, 18.086], [7.883, 6.399, 22.59], [7.505, 4.278, 13.07], [4.384, 4.962, 24.126], [7.944, 9.145, 19.967], [2.632, 9.056, 23.7], [0.9, 1.229, 20.44], [9.684, 2.475, 20.063], [0.878, 2.515, 24.083], [2.929, 4.392, 19.418], [9.695, 9.228, 18.309], [5.014, 1.05, 16.666], [6.135, 7.811, 22.112], [3.876, 5.542, 16.691], [0.818, 3.652, 20.123], [6.102, 10.077, 18.826], [7.176, 1.867, 18.071], [6.348, 4.466, 19.784], [4.386, 7.765, 24.064], [2.58, 1.201, 18.452], [6.159, 2.502, 19.842], [2.632, 10.533, 22.317], [9.618, 6.539, 18.381], [4.425, 1.613, 20.42], [4.383, 6.397, 22.591], [2.598, 7.95, 19.997], [7.176, 4.517, 17.023], [7.173, 6.975, 12.325], [0.629, 0.187, 16.595], [4.552, 8.758, 16.868], [1.462, 7.805, 16.038], [4.224, 9.154, 19.984], [7.936, 6.658, 20.461], [3.759, 5.134, 14.651], [5.725, 9.855, 14.856], [7.991, 10.473, 18.383], [3.116, 7.506, 16.646], [0.704, 9.504, 11.531], [9.666, 1.216, 18.484], [4.877, 3.28, 18.234], [9.115, 4.012, 19.006], [3.053, 1.836, 12.86], [0.822, 4.474, 17.062], [1.497, 0.217, 14.982], [9.584, 8.188, 15.77], [9.613, 2.885, 16.36], [0.677, 9.469, 13.989], [2.24, 4.086, 14.09]]}, "run_times": ["melt and quench of 2 cells with the learned potential PET-MAD, 64 runs (166 atoms): 1,967 to 9,373 s each on 4 vCPUs (AMD EPYC, Intel Xeon).", "r²SCAN relaxation, 128 runs (166 atoms): 128 to 1,095 s each on 16 vCPUs (AMD EPYC, Intel Xeon).", "HSE06 single point, 4 runs (166 atoms): 546 to 1,048 s each on 16 vCPUs (AMD EPYC, Intel Xeon)."]}